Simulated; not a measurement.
{"formula": "Zr0.476Ti0.524Te2", "space_group": "P-3m1", "property": "random alloy", "of": {"alloy": "Zr1-xTixTe2", "x": 0.524}, "method": {"name": "r²SCAN+rVV10 on a special quasirandom cell of 63 atoms, at 0 K and without the entropy of mixing", "program": "The DFT code, and icet 4.0 for the arrangement", "known_error": "We have no test on such alloys, and in our tests on eight alloys of two metals, the mixing energy missed the measured or fitted one by 17 meV per atom on average, and by 48 in Cu–Au."}, "notes": ["Neither end member was found to have moments, and the cell was calculated without spin.", "The distances are means over each shared site's 6 nearest atoms.", "The formation energy is relative to ω-Ti (lower in r²SCAN+rVV10 than its usual form), ω-Zr (lower in r²SCAN+rVV10 than its usual form) and trigonal Te."], "values": {"mixing_energy_meV_per_atom": 12.6, "interaction_parameter_eV_per_shared_site": 0.151, "formation_energy_eV_per_atom": -0.926, "density_g_per_cm3": 6.18, "volume_Å3_per_atom": 29.02, "volume_above_vegards_law_percent": 0.1, "mean_nearest_neighbour_distances_Å": {"Zr–Te": 2.89, "Ti–Te": 2.79}}, "structure": {"cell": {"a": 3.888, "c": 6.649}, "sites": [[{"Zr": 0.476, "Ti": 0.524}, "1a", 0, 0, 0], ["Te", "2d", "1/3", "2/3", 0.26]], "relaxed_in": "r²SCAN+rVV10", "starting_structure": "one between the relaxed ZrTe2 and TiTe2, both begun in the structure of ZrTe2, which is a calculated one from the Materials Project"}, "ground_state": {"method": "r²SCAN+rVV10", "program": "dft", "energy_above_hull_meV_per_atom": 13}, "notes_on_the_results": {"notes": ["The mixing energy takes the end members on the cell's own k-points, and would be 12.6 meV per atom with them on their usual meshes. In our tests on small cells of metals, the k-points left errors of up to 4 meV per atom in the mixing energy.", "The structure is the supercell's average, in ZrTe2's symmetry, and the atoms lie up to 0.12 Å from its sites. A learned potential took the relaxation's first steps, and DFT finished it."]}, "run_times": {"this_property": ["r²SCAN+rVV10 single point, 4 runs (3 atoms): from 5 s (144 k-points, spin-polarised) to 8 s (450 k-points, spin-polarised, light settings) on 4 vCPUs, summing to 23 s.", "r²SCAN+rVV10 relaxation (3 atoms, 450 k-points, 7 steps): 19 s on 4 vCPUs (Intel Xeon Platinum 8375C).", "r²SCAN+rVV10 relaxation (3 atoms, 2,890 k-points, 6 steps): 9 s on 16 vCPUs (AMD EPYC).", "r²SCAN+rVV10 single point with band energies, 3 runs (3 atoms, 576 k-points): from 6 s (bands at 21 k-points) to 11 s (bands at 943 k-points) on 4 vCPUs, summing to 27 s.", "r²SCAN+rVV10 single point with density of states (3 atoms, 1,944 k-points): 8 s on 4 vCPUs (AMD EPYC 9R45).", "r²SCAN+rVV10+SOC single point with density of states (3 atoms, 1,944 k-points): 8 s on 16 vCPUs (AMD EPYC).", "r²SCAN+rVV10+SOC single point with band energies (3 atoms, 1,944 k-points, bands at 9 k-points): 45 s on 4 vCPUs (Intel Xeon Platinum 8259CL).", "The learned potential PET-MAD, first guess at the structure, which DFT may not use (3 atoms): 15 s on 4 vCPUs (AMD EPYC).", "r²SCAN+rVV10 single point, 6 runs (3 atoms): from 7 s (450 k-points, light settings) to 48 s (1,260 k-points) on 4 vCPUs (Intel Xeon), summing to 2.2 min.", "r²SCAN+rVV10 single point (63 atoms, 60 k-points): 7.5 min on 16 vCPUs (Intel Xeon).", "r²SCAN+rVV10 relaxation, 4 runs: from 14 s (3 atoms, 576 k-points, spin-polarised, 7 steps) to 6.0 min (63 atoms, 3×3×3 k-mesh, 6 steps) on 16 vCPUs (Intel Xeon), summing to 6.9 min.", "r²SCAN+rVV10 single point with band energies (3 atoms, 648 k-points, bands at 320 k-points): 16 s on 4 vCPUs (Intel Xeon).", "The learned potential PET-MAD, relaxations of the shaken end members, with the choice of their supercell, 2 runs: 26 s (63 atoms) and 48 s (81 atoms) on 4 vCPUs (AMD EPYC).", "HSE06 single point with band energies, 2 runs (3 atoms, 196 k-points, bands at 3 k-points): 16 to 25 s each on 16 vCPUs (Intel Xeon).", "icet and the learned potential PET-MAD, search for a special quasirandom structure, and its relaxation to start DFT from (63 atoms): 28 s on 4 vCPUs (AMD EPYC).", "Together these used 4.5 vCPU-hours.", "Of these, the runs added for a random alloy's supercell (methods run: r²SCAN+rVV10, a learned potential, HSE06) used 4.4 vCPU-hours.", "A calculation may also rest on runs that weren't added for it.", "Its runs, timed or not, include those on its pure end members."]}}